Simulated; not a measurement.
{"formula": "Ac2MgN2Br2", "space_group": "I4/mmm", "property": "band gap", "method": {"name": "HSE06, without phonons or spin–orbit coupling, but for the values that name the coupling", "program": "dft", "known_error": "In our tests on 150 semiconductors to which it gave 1 to 4 eV, HSE06 missed the measured gap by 0.3 eV on average, and was up to about 1 eV too narrow in ionic ones."}, "notes": ["The change that spin–orbit coupling makes to the gap is from HSE06 made self-consistent with it.", "Coordinates of k are in the reciprocal axes of the conventional cell."], "caution": "The crystal's structure or ground state is in some doubt; see the notes after the results.", "values": {"band_gap_eV": 1.57, "gap_type": "indirect", "valence_top_at": "zone-boundary point k = (0.5, 0.5, 0.5)", "conduction_bottom_at": "zone-boundary point k = (0, 0, 1)", "least_direct_gap_eV": 2.13, "least_direct_gap_at": "zone-boundary point k = (0, 0, 1)", "band_gap_with_spin_orbit_eV": 1.58, "least_direct_gap_with_spin_orbit_eV": 2.09}, "structure": {"cell": {"a": 4.26, "c": 16.565}, "sites": [["Mg", "2a", 0, 0, 0], ["Ac", "4e", 0, 0, 0.4035], ["N", "4c", 0, 0.5, 0], ["Br", "4e", 0, 0, 0.1857]], "relaxed_in": "r²SCAN+rVV10", "starting_structure": "a calculated one from the Alexandria database"}, "ground_state": {"method": "r²SCAN+rVV10", "program": "dft", "energy_above_hull_meV_per_atom": 0, "band_gap_eV": 0.99, "band_gap_with_spin_orbit_eV": 1.0, "magnetic_order": "none"}, "notes_on_the_results": {"notes": ["The remaining notes are on the crystal's structure and ground state.", "The crystal's strongest bonds, judged by their lengths, formed layers before its relaxation, and now form a three-dimensional network."]}, "run_times": {"this_property": ["HSE06 single point with band energies, 2 runs (7 atoms): 4 s (25 k-points, bands at 2 k-points) and 10 s (147 k-points, bands at 3 k-points) on 16 vCPUs (AMD EPYC).", "HSE06+SOC single point with band energies (7 atoms, 25 k-points, bands at 2 k-points): 3.1 min on 32 vCPUs (Intel Xeon).", "Together these used 1.7 vCPU-hours."]}}